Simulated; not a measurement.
{"formula": "Li", "space_group": "Im-3m", "property": "sound speeds, the Debye temperature, and rough estimates of the thermal conductivity", "method": {"name": "Christoffel's equation for sound, starting from the crystal as relaxed in vdW-DF3-opt2", "program": "VASP 6.6.1", "run_in": "vdW-DF3-opt2", "by_quantity": ["Debye temperature, longitudinal speed of sound, transverse speed of sound: vdW-DF3-opt2, from the elastic constants"], "in_general": "The elastic constants, from strained cells in the ground state's own method, give the speeds and the Debye temperature. Cahill's model gives the conductivity of a glass, and Slack's formula a rough one for the crystal, with no scattering calculated and the anharmonicity guessed from Poisson's ratio. In our test on 51 measured crystals, with r²SCAN's elastic constants, Slack's was typically off by a factor of 2.6, either way. The ground state's own program gives the stresses. Our own scripts fit the elastic constants to them, and apply the published formulas."}, "values": {"longitudinal_sound_speed_of_a_polycrystal_in_km/s": 5.87, "shear_sound_speed_of_a_polycrystal_in_km/s": 2.76, "Debye_mean_of_the_sound_speeds_in_km/s": 2.72, "highest_sound_speed_in_any_direction_in_km/s": 7.11, "lowest_sound_speed_in_any_direction_in_km/s": 1.13, "acoustic_impedance_of_a_polycrystal_in_MRayl": 3.4, "Debye_temperature_from_the_elastic_constants_in_K": 298, "least_lattice_thermal_conductivity_at_300_K_by_Cahill's_model_in_W/(m_K)": 0.77, "lattice_thermal_conductivity_at_300_K_by_Slack's_formula_in_W/(m_K)": null}, "structure": {"cell": {"a": 3.417}, "sites": [["Li", "2a", 0, 0, 0]], "relaxed_in": "vdW-DF3-opt2", "starting_structure": "a measured one from the Crystallography Open Database"}, "notes_on_the_results": {"notes": ["Sound, from the elastic constants by VASP's vdW-DF3-opt2: in a polycrystal 5.87 km/s lengthwise and 2.76 in shear, from a bulk modulus of 14.0 GPa, a shear modulus of 4.4 GPa and a density of 0.58 g/cm³. Its acoustic impedance is 3.4 MRayl.", "The three waves' speeds in km/s are 5.10, 4.44 and 4.44 along a. Over all directions they range from 1.13 to 7.11.", "Debye temperature: 298 K, from a mean speed of 2.72 km/s, which is over the single crystal's directions and weights the slowest waves most.", "Cahill's model gives 0.77 W/(m K) at 300 K for the conductivity that its lattice would have as a glass, which is roughly the least that it could have.", "In vdW-DF3-opt2 it is a metal, whose electrons carry and scatter heat, so Slack's estimate is left out."]}, "run_times": {"this_calculation": ["The learned potential PET-OMat, finite-difference Hessian to precondition DFT's relaxation, 2 runs (1 atom): 1 s each on 4 vCPUs (AMD EPYC).", "VASP, vdW-DF3-opt2 relaxation in a fixed cell for the elastic constants, 2 runs (1 atom, 28×28×28 k-mesh, 1 step): 90 to 99 s each on 4 vCPUs (Intel Xeon).", "Together these used 13 vCPU-minutes."]}}